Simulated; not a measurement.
{"formula": "Bi6TcO12", "space_group": "P-1", "property": "magnetic ground state among collinear orders", "method": {"name": "r²SCAN", "program": "dft", "known_error": "On insulators without a U in our tests, it told rightly whether a magnet has a net moment or is an antiferromagnet in 124 of 135, missed measured ordered moments by 0.4 μB on average, and gave an order to 9 of 22 that really have none. Its competing phases and elements may have used any of our builds. Put on one zero, their energies agreed within 0.13 meV per atom in nine of ten, but about one magnetic run in fifty ended in another state."}, "notes": ["The moments are spins alone, and a site's is that within a sphere whose radius is about 0.4 of its atom's shortest bond. That holds only a third to three quarters of a 4d or 5d ion's spin.", "A label such as O2 counts that element's sites, in the structure's order.", "The values with spin–orbit coupling rest on a further run, with no atom moved and the spins started along c. All the others leave it out."], "caution": "Some of these results are doubtful; see the notes after them.", "structure": {"cell": {"a": 6.68, "b": 6.777, "c": 6.781, "alpha": 97.48, "beta": 101.95, "gamma": 101.29}, "sites": [["Bi", "2i", 0.1564, 0.5881, 0.3007], ["Bi", "2i", 0.2843, 0.139, 0.5817], ["Bi", "2i", 0.4199, 0.7048, 0.8552], ["Tc", "1a", 0, 0, 0], ["O", "2i", 0.0055, 0.7322, 0.9297], ["O", "2i", 0.0719, 0.9692, 0.2925], ["O", "2i", 0.1633, 0.4017, 0.5335], ["O", "2i", 0.299, 0.074, 0.991], ["O", "2i", 0.4278, 0.5456, 0.1791], ["O", "2i", 0.4356, 0.791, 0.5538]], "relaxed_in": "r²SCAN", "starting_structure": "a calculated one from the Alexandria database"}, "values": {"magnetic_order": "antiferromagnetic", "kind_of_order_is_decided_in_this_method": true, "net_moment_μB_per_formula_unit": 0.0, "site_moments_μB": {"Tc": [0.49, -0.49], "O2": [0.04, -0.04], "O4": [0.05, -0.05], "O1": [0.04, -0.04]}, "with_spin_orbit": {"sizes_of_spin_moments_μB": {"Tc": 0.48}}, "without_it_on_the_same_k_points": {"sizes_of_spin_moments_μB": {"Tc": 0.49}}, "list_of_orders_from_another_structure_or_filling": [{"order": "parallel spins", "energy_meV_per_magnetic_atom": 0}, {"order": "the ground state's order (spins opposed in 1/3 of the Tc–Tc pairs at 6.74 Å)", "energy_meV_per_magnetic_atom": 7.3}, {"order": "spins opposed in half of the Tc–Tc pairs at 6.74 Å", "energy_meV_per_magnetic_atom": 10.2}, {"order": "spins opposed in 2/3 of the Tc–Tc pairs at 6.74 Å", "energy_meV_per_magnetic_atom": 14.0}, {"order": "spins opposed in all of the Tc–Tc pairs at 6.74 Å", "energy_meV_per_magnetic_atom": 16.1}]}, "ground_state": {"method": "r²SCAN", "program": "dft", "energy_above_hull_meV_per_atom": 37}, "notes_on_the_results": {"notes": ["By their coarse meshes of k-points, the list's energies can be several meV off.", "The runs in the list of orders had another structure, spin state or filling of the orbitals than the ground state, so their energies don't measure the coupling of its spins.", "The crystal's relaxation began in space group R-3 with 19 atoms in the primitive cell, and didn't keep that symmetry.", "Spins are parallel out to 6.68 Å, and opposed in half of the Tc–Tc pairs at 6.78 Å and in all at 8.48 Å. The spins form alternating (001) layers, 6.5 Å apart. With its spins parallel, the net moment is 1.00 μB per formula unit, which counts the spin outside the spheres too.", "This is the lowest state found from eight collinear starts. The list's distances and energies, per Tc, are from rougher runs with fewer k-points, on the structure to which parallel spins first relaxed. With the two compared states relaxed and with the full k-points, this state lies 15.8 meV per Tc below parallel spins. The list leaves out the state without moments, which lies at +173. In the list, the states at 0, +7.3, +10.2 and +14.0 are metals.", "This order ends lower than in the list, after a relaxation that strains the crystal by up to 3.7% and shifts atoms by up to 0.20 Å.", "Parallel spins gain 43 meV per Tc on leaving the crystal's symmetry, under which the electrons share a degenerate level's orbitals equally. That comes from filling some of those orbitals rather than others, together with the distortion, and mostly from the filling if the atoms hardly move. The comparison of the orders allows for it.", "The ground state's band edges weren't searched for again with spin–orbit coupling, so its gap with that may be too wide.", "Without a U, the gap in r²SCAN of a compound with moments on an open d shell can be several times too narrow."]}}